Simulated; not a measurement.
{"formula": "NdMnO3", "space_group": "Pnma", "property": "magnetic ordering temperature, exchange couplings and magnons", "method": {"name": "r²SCAN+U (U = 1.7 eV on Mn) fit to collinear orders' energies, with a classical Monte Carlo", "program": "Our DFT code and UppASD 6.0.2", "known_error": "On oxides and fluorides with a U it was mostly too low, and came within a quarter of the measured ordering temperature for 7 of 9 in our first test but only 1 of 11 in a second, where it gave 0.1 to 2 times the measured one, and it was far too high for a ferromagnetic iodide."}, "notes": ["The couplings are from the energies of collinear orders, with the relaxed crystal held. 20 runs were made, in cells of up to 40 atoms. The k-meshes have 36 to 72 points.", "The Curie–Weiss temperature is much rougher than an ordering temperature, and can have the wrong sign where couplings compete.", "A coupling's neighbours are the number of such pairs that an atom of its first site has, on average.", "With the same couplings, quantum spins S would have mean-field and Curie–Weiss temperatures (S + 1)/S times as large as these classical ones.", "With a U the couplings and magnons may still be too strong. Classical spins order too low, which can hide that in the temperature.", "The remaining notes are on the crystal's structure and ground state.", "Nd is calculated as trivalent, with its 4f electrons held in the core, so their moment and levels are left out. Its PAW file is pslibrary's, regenerated with an added f projector that was set by agreement with VASP.", "In our tests on oxides, the gap in r²SCAN with a U missed measured ones by 0.5 eV on average, and was about as often too wide as too narrow.", "r²SCAN+U can choose the wrong magnetic order, or give one to a crystal that really has none."], "caution": "Some of these results are doubtful; see the notes after them.", "values": {"curie_temperature_without_4f_moments_K": 167, "mean_field_temperature_without_4f_moments_K": 265, "curie_weiss_temperature_without_4f_moments_K": 265, "model_keeps_the_order": true, "magnon_bandwidth_meV": 72, "spin_wave_stiffness_meV_Å2": 63, "exchange_stiffness_pJ_per_m": 1.7, "mean_spins_with_what_they_induce_μB": {"Mn": 4.0}, "chief_couplings": [{"pair": "Mn–Mn", "distance_Å": 3.8, "neighbours": 2, "J_meV": 4.0}, {"pair": "Mn–Mn", "distance_Å": 3.99, "neighbours": 4, "J_meV": 15.9}, {"pair": "Mn–Mn", "distance_Å": 5.51, "neighbours": 4, "J_meV": -0.8}]}, "structure": {"cell": {"a": 5.852, "b": 7.594, "c": 5.436}, "sites": [["Nd", "4c", 0.071, 0.25, 0.4854], ["Mn", "4a", 0, 0, 0], ["O", "4c", 0.4769, 0.25, 0.5907], ["O", "8d", 0.1838, 0.5456, 0.7145]], "relaxed_in": "r²SCAN+U (U = 1.7 eV on Mn)", "starting_structure": "a measured one from the Crystallography Open Database"}, "measured": ["The measured magnetic order of its Mn atoms is antiferromagnetic, in an A-type pattern, by neutron diffraction, at low temperature (quoted by Mihalik et al., Physical Review B, 2017).", "The measured Néel temperature of its Mn atoms is about 85 K, from thermal expansion, on a single crystal (Berggold et al., arXiv:cond-mat/0703222, 2007).", "A real order can be non-collinear, or repeat over a longer distance than any of the few arrangements that are calculated."], "ground_state": {"method": "r²SCAN+U", "program": "our DFT code", "energy_above_hull_meV_per_atom": 0, "magnetic_order_without_4f_moments": "ferromagnetic"}, "notes_on_the_results": {"notes": ["They are fitted to E = −Σ J e·e over pairs of unit vectors, so a positive J favours parallel spins. There are 7 couplings, out to 6.6 Å, which take in those of longer bonds. Of the couplings, 4 are too small to tell from none, and taken as none. The fit misses the energies by 1.8 meV per spin, where those energies span 74 meV per spin. So large a misfit could hide weak couplings that matter, so the results are rough. The 4f spins of Nd are left out, since those electrons are held in the core. So these results are for the other spins alone. In the real crystal the 4f spins couple to those, which can change the order, its temperature and its magnons, most where the other spins' own couplings are weak.", "All of one atom's couplings add up to: Mn +68.4 meV.", "In the model this order is stable against every small turn, so no spiral, canting or other order lies lower.", "The magnons are from linear spin-wave theory without anisotropy. Their stiffness is the geometric mean of three principal values that run from 17 to 130 meV Å².", "The remaining notes are on the crystal's structure and ground state.", "The gap depends on the magnetic order: on the k-points of the final runs in r²SCAN+U, an order with opposed spins at +5.6 meV per Mn has a gap about 1.1 eV wider than the given order's."]}, "run_times": {"this_property": ["Our DFT code, r²SCAN+U single point, 19 runs (spin-polarised): from 11 s (20 atoms, 72 k-points) to 60 s (40 atoms, 48 k-points) on 16 vCPUs (AMD EPYC), summing to 10 min.", "Our DFT code, r²SCAN+U single point (20 atoms, 72 k-points, spin-polarised): 20 s on 4 vCPUs (AMD EPYC).", "UppASD, classical Heisenberg Monte Carlo temperature scan with the model's ground state and spin waves (4 spins and 20 couplings per cell, supercells of some thousands of spins): 20 s on 16 vCPUs (AMD EPYC).", "Together these used 2.9 vCPU-hours."]}}